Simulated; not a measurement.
{"formula": "FeCuSb2", "space_group": "P-3m1", "property": "magnetocrystalline anisotropy and orbital moments", "method": {"name": "r²SCAN with spin–orbit coupling, in the projected form, by second variation, summed by tetrahedra", "program": "dft", "known_error": "On 20 ferromagnetic metals in our tests, given their measured structures and orders, it had the measured easy direction for 16 and the anisotropy constant within a factor of two for 10, but another order can reverse its sign. r²SCAN has no unique form for spins that can tilt. On 60 random magnets with small cells, in the DFT code but with smearing, older PAW data and coarser k-meshes, the spin–orbit part in its multicollinear form, which we trust less, differed from the projected form's by a median of 21%, and had the other sign for 6. In the projected form, second variation came within 10% of self-consistent runs for 56 of the 58 of those that had both."}, "notes": ["The anisotropy is for 0 K, and includes the dipolar energy. We haven't tested the orbital moments against measurements.", "The remaining notes are on the crystal's structure and ground state.", "r²SCAN puts the magnetic metals Cr, Fe and Co too low in energy beside many of their compounds, so one that has been made can seem unstable, most of all where that element is among its competing phases.", "r²SCAN can give a metal moments that are too large, or that the real one lacks, and can choose the wrong order."], "caution": "The crystal's structure or ground state is in some doubt; see the notes after the results.", "values": {"anisotropy_constant_MJ_per_m3": 0.74, "anisotropy_energy_meV_per_magnetic_atom": 0.36, "easy_axis": "[0.50 1 −0.34]", "hard_axis": "[0.35 0.71 1]", "direction_is_clear_of_the_k_point_error": true, "orbital_moments_μB": {"spins along [0.50 1 −0.34]": {"Fe": 0.092, "Sb": 0.001}, "spins along a": {"Fe": 0.078, "Sb": -0.002}}}, "structure": {"cell": {"a": 4.151, "c": 5.18}, "sites": [["Fe", "1a", 0, 0, 0], ["Cu", "1b", 0, 0, 0.5], ["Sb", "2d", "1/3", "2/3", 0.2342]], "relaxed_in": "r²SCAN", "starting_structure": "a calculated one from the Alexandria database"}, "ground_state": {"method": "r²SCAN", "program": "dft", "energy_above_hull_meV_per_atom": 90, "magnetic_order": "antiferromagnetic"}, "notes_on_the_results": {"notes": ["In the calculated order, spins are opposed in 2/3 of the Fe–Fe pairs at 4.15 Å and in all at 5.18 Å. The real crystal's pattern can be another.", "Spin–orbit coupling is added to the collinear state by second variation. In r²SCAN the spin moments within atomic spheres are Fe ±2.58 μB.", "The easiest direction is [0.50 1 −0.34]. Spins along a cost 0.357 meV per magnetic atom more, and along [0.35 0.71 1], the hardest, 0.873. The barrier between the first two is K = 0.74 MJ/m³, to within about 0.05 from the k-points and how they are summed. The order has less symmetry than the crystal, and this is for the domain whose spins are reversed by the shortest step along [110] and kept by that along a.", "In meV per magnetic atom, the energy along a less that along [0.50 1 −0.34] is made of +0.365 from spin–orbit coupling in second variation with smearing, +0.011 from removing the smearing and −0.019 from the dipolar fields between the atoms (without a sample's shape). Half the change in each element's spin–orbit energy is Fe +0.206, Cu −0.056, Sb +0.210. That splits what two elements cause together equally between them, and would add up to the first part if second order were exact.", "Orbital moments are means over a site's atoms, projected on orthogonalised (Löwdin) atomic orbitals, in second variation, and positive where parallel to the atom's spin.", "The dipolar part is summed over the spin density of the run without spin–orbit coupling. It leaves out each atom's field on itself, taking an atom to be all the points that lie nearest to it.", "In its projected form, r²SCAN sees the spin density only along the direction that is being tested, so a tilt of the spins away from that direction has no exchange field.", "The finest k-mesh has 7,290 points. The directions' energies are summed on it by tetrahedra, which have no smearing but converge more slowly with the k-mesh. The density, the spin and orbital moments and the elements' shares have a Gaussian smearing of 0.1 eV. The PAW data and the cutoff, of 561 eV, are the defaults of the DFT code.", "The remaining notes are on the crystal's structure and ground state.", "In its magnetic order, a distortion strains the crystal by up to 0.7% and shifts atoms by up to 0.02 Å, which is averaged out in the structure that is given."]}, "run_times": {"this_property": ["r²SCAN single point (8 atoms, 270 k-points, spin-polarised): 51 s on 8 vCPUs (Intel Xeon).", "NumPy and SciPy, dipolar sum over the spin density: 5 s on 8 vCPUs (Intel Xeon).", "r²SCAN single point with force-theorem magnetic anisotropy, continued from the converged state, 2 runs (8 atoms, 270 k-points, spin-polarised): 8.8 min (2,160-point k-mesh for the non-self-consistent bands) and 16 min (7,290-point k-mesh for the non-self-consistent bands) on 8 vCPUs (Intel Xeon).", "Together these used 3.4 vCPU-hours."]}}